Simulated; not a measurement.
{"formula": "Sc3GaN", "space_group": "Pm-3m", "property": "electric field gradients and quadrupole couplings", "method": {"name": "r²SCAN", "program": "dft", "known_error": "In our tests on 74 crystals, 83 quadrupole couplings of various elements lay typically 10% from the measured ones, and within 25% four times in five, though small ones can be far off."}, "notes": ["The gradients are for atoms at rest. Vzz is the tensor's principal value of largest size. A coupling is the size of eQVzz/h, for the isotope's tabulated quadrupole moment Q (Stone, IAEA, INDC(NDS)-0833, 2021)."], "structure": {"cell": {"a": 4.369}, "sites": [["Sc", "3c", 0, 0.5, 0.5], ["Ga", "1a", 0, 0, 0], ["N", "1b", 0.5, 0.5, 0.5]], "relaxed_in": "r²SCAN", "starting_structure": "a calculated one, made by putting other elements into a structure from the Materials Project or the Crystallography Open Database and relaxing it with the learned potential PET-OMat"}, "values": {"sites": {"Sc": {"Vzz_1e21_V_per_m2": -8.29, "asymmetry": 0.0, "Vzz_axis": "along ⟨100⟩ (towards a neighbouring N)", "isotope": "45Sc", "quadrupole_coupling_size_MHz": 44.1, "highest_NQR_line_MHz": 9.45}, "Ga": {"Vzz_1e21_V_per_m2": 0.0}, "N": {"Vzz_1e21_V_per_m2": 0.0}}}, "ground_state": {"method": "r²SCAN", "program": "dft", "energy_above_hull_meV_per_atom": 0, "magnetic_order": "none"}, "notes_on_the_results": {"notes": ["Among the atoms of Sc, Vzz lies along 3 different directions."]}, "run_times": {"this_property": ["r²SCAN single point with electric field gradients, 2 runs (5 atoms): 7 s (2,916 k-points) and 9 s (4,394 k-points) on 4 vCPUs."]}}